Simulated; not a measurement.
{"formula": "VMnRuIr", "space_group": "F-43m", "property": "Bader charges", "method": {"name": "r²SCAN, with Bader's analysis of the density", "program": "our DFT code", "known_error": "In our tests on over 100 crystals, our DFT code's and VASP's mean charges of an element differed by 0.01 e in the median, and by about 0.3 e at most, in perchlorates, where our DFT code's match a calculation with all the electrons."}, "notes": ["A Bader charge is not an oxidation state: in a salt it's usually smaller, and in an alloy it also counts how the atoms share the space.", "Our own script averages the atoms' charges, and gives any maximum of the density on a bond between two like atoms of a non-metal or metalloid to those atoms.", "Electrons between the atoms, as in an electride, count as an atom's unless the density has a maximum there.", "The values leave out spin–orbit coupling.", "The remaining notes are on the crystal's structure and ground state.", "A non-collinear magnetic order, of which none was calculated, may be lower.", "r²SCAN can give a metal moments that are too large, or that the real one lacks, and can choose the wrong order."], "caution": "The crystal's structure or ground state is in some doubt; see the notes after the results.", "values": {"mean_charges_e": {"V": 1.28, "Mn": 0.8, "Ru": -0.66, "Ir": -1.42}, "mean_basin_volumes_Å3": {"V": 9.0, "Mn": 9.7, "Ru": 16.5, "Ir": 19.5}}, "structure": {"cell": {"a": 6.025}, "sites": [["V", "4a", 0, 0, 0], ["Mn", "4b", 0.5, 0.5, 0.5], ["Ru", "4c", 0.25, 0.25, 0.25], ["Ir", "4d", 0.75, 0.75, 0.75]], "relaxed_in": "r²SCAN", "starting_structure": "a calculated one from the Alexandria database"}, "ground_state": {"method": "r²SCAN", "program": "our DFT code", "energy_above_hull_meV_per_atom": 8, "magnetic_order": "antiferromagnetic", "kind_of_order_is_decided_in_this_method": false}, "notes_on_the_results": {"notes": ["The remaining notes are on the crystal's structure and ground state.", "The magnetic order is undecided, since the lowest states are too close to rank with confidence.", "In its magnetic order, a distortion shifts atoms by up to 0.02 Å, which is averaged out in the structure that is given."]}, "run_times": {"this_property": ["Our DFT code, r²SCAN single point with Bader charges (16 atoms, 1,024 k-points, spin-polarised): 77 s on 16 vCPUs (AMD EPYC)."]}}